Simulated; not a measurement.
{"formula": "Zr2BiTe", "space_group": "P2_1/c", "property": "orbital make-up of the electronic states", "method": {"name": "r²SCAN+rVV10, with Löwdin's projections of the states", "program": "our DFT code", "known_error": "In our tests on 61 crystals, our DFT code and VASP agreed within 0.05 eV on a centre and 1 point on a share nine times in ten, but another choice of orbitals often changes a share by 10 to 60% of itself, and typically moves a centre by 0.1 eV, or by 0.3 for an early metal's d and 0.7 for a metal's p."}, "notes": ["Our DFT code projects the states on free atoms' orbitals, made orthogonal by Löwdin's method, and our own script averages over energy, so counts and shares are approximate.", "A shell's centre is the mean energy of the middle 80% of its filled states, over all its element's atoms, and its marks are the means around their 10% and 90% points. Its count includes its share of the bonds, so a formally empty shell has one too.", "Energies are from the Fermi level, and states are counted down to −17 eV. A shell may have gaps between its marks, so its centre is a mean and needn't be a level. Weight in a distant band can pull a mark far out, and the centre too.", "Densities of states are of both spins, and are converged to about 5%, except beside narrow peaks and in dips. Those at the Fermi level are averaged over about 0.1 eV, so beside a steep edge they take in its tail.", "The rest of the states lies in shells that aren't named, such as most elements' outer s, or in no orbital, as between the atoms. Most metals' empty p shells aren't projected on, so their neighbours' counts and shares take in part of that weight.", "These states are calculated without spin–orbit coupling, which would split Bi 6p and Te 5p."], "values": {"filled_shells": {"Zr 4d": {"electrons_per_atom": 3.2, "centre_eV": -2.0, "lower_mark_eV": -6.3, "upper_mark_eV": -0.3}, "Bi 6s": {"electrons_per_atom": 1.6, "centre_eV": -11.13, "lower_mark_eV": -11.6, "upper_mark_eV": -9.7}, "Bi 6p": {"electrons_per_atom": 3.6, "centre_eV": -2.71, "lower_mark_eV": -4.9, "upper_mark_eV": -1.3}, "Te 5s": {"electrons_per_atom": 1.6, "centre_eV": -12.44, "lower_mark_eV": -12.9, "upper_mark_eV": -10.8}, "Te 5p": {"electrons_per_atom": 4.3, "centre_eV": -4.23, "lower_mark_eV": -5.5, "upper_mark_eV": -2.4}}, "states_at_the_fermi_level_per_eV_per_atom": 0.62, "mean_states_per_eV_per_atom_in_ranges_from_the_fermi_level": {"−1.5 to 0 eV": 0.62, "−0.3 to 0 eV": 0.66, "0 to 0.3 eV": 0.52, "0 to 1.5 eV": 0.62}, "shares_at_the_fermi_level_percent": {"Zr 4d": 83, "Bi 6p": 7, "Te 5p": 3, "the rest": 6}, "states_at_the_fermi_level_per_eV_per_atom_of_its_element": {"Zr 4d": 1.02, "Bi 6s": 0.008, "Bi 6p": 0.18, "Te 5s": 0.007, "Te 5p": 0.085}}, "structure": {"cell": {"a": 7.816, "b": 7.223, "c": 7.186, "beta": 90.06}, "sites": [["Zr", "4e", 0.1181, 0.1884, 0.4949], ["Zr", "4e", 0.3642, 0.6917, 0.0044], ["Bi", "4e", 0.3776, 0.08, 0.2048], ["Te", "4e", 0.1237, 0.5755, 0.2939]], "relaxed_in": "r²SCAN+rVV10", "starting_structure": "a calculated one from the Alexandria database"}, "ground_state": {"method": "r²SCAN+rVV10", "program": "our DFT code", "energy_above_hull_meV_per_atom": 60, "magnetic_order": "none"}, "notes_on_the_results": {"notes": ["Within 1.5 eV of the Fermi level the density of states, per eV and atom and averaged over about 0.1 eV, is highest (0.96) at −0.55 eV. Within 1.5 eV of the Fermi level it is lowest (0.33) at −1.20 eV."]}, "run_times": {"this_property": ["Our DFT code, r²SCAN+rVV10 single point with density of states (16 atoms, 5×5×5 k-mesh, 9×9×9 k-mesh for the density of states): 2.6 min on 16 vCPUs (Intel Xeon)."]}}